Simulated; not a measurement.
{"formula": "EuGa2Se4", "space_group": "Cccm", "property": "effective masses", "method": {"name": "r²SCAN+rVV10 without spin–orbit coupling or phonons, as the bare bands' conductivity masses, averaged over each edge's carriers at 300 K", "program": "The DFT code and BoltzTraP2 26.3.1", "known_error": "Our tests don't cover masses that fail their checks, or that are from a gap under 0.1 eV."}, "notes": ["Carrier masses, by BoltzTraP2 on the DFT code's bands in r²SCAN+rVV10 without spin–orbit coupling, whose gap is 0.09 eV. They are averaged over the carriers in all of a band edge's valleys at 300 K, with one relaxation time. The figures in these notes are only a guide, and aren't given as values.", "Values are capped at 50 mₑ. A heavier mass is only rough, and the interpolation's noise can make it far too light.", "r²SCAN+rVV10 puts europium's filled 4f states too high, so the holes here may be theirs where a real crystal's aren't.", "The remaining notes are on the crystal's structure and ground state.", "A real form can lie above another if it is made at high pressure or temperature. DFT can also misrank two forms, as r²SCAN puts rutile above anatase, and hcp Co above bcc.", "r²SCAN can make the volume of a compound of divalent Eu 5% too small.", "r²SCAN puts europium's filled 4f states too high, so the real gap may be much wider than r²SCAN's.", "r²SCAN+rVV10 can choose the wrong magnetic order, or give one to a crystal that really has none."], "caution": "Some of these results are doubtful; see the notes after them.", "structure": {"cell": {"a": 6.267, "b": 10.717, "c": 10.775}, "sites": [["Eu", "4a", 0, 0, 0.25], ["Ga", "8l", 0.0014, 0.2615, 0], ["Se", "8k", 0.25, 0.25, 0.1717], ["Se", "8l", 0.2337, 0.9213, 0]], "relaxed_in": "r²SCAN+rVV10", "starting_structure": "a calculated one from the Materials Project"}, "values": {"electron_mass_mₑ": null, "hole_mass_mₑ": null}, "ground_state": {"method": "r²SCAN+rVV10", "program": "dft", "energy_above_hull_meV_per_atom": 7, "magnetic_order": "antiferromagnetic", "kind_of_order_is_decided_in_this_method": false}, "notes_on_the_results": {"notes": ["Electrons: 0.31 mₑ along a, 0.35 along c and 0.40 along b, with a harmonic mean of 0.35. Their density-of-states mass, with all bands and valleys, is 0.34 mₑ. At the edge's own wavevector, the next band of its spin lies 0.95 eV higher. Among the states within 0.1 eV of the edge, that vertical distance falls to about 0.94 eV.", "Holes: 130 mₑ along b, 160 along c and 190 along a, with a harmonic mean of 160. Their density-of-states mass, with all bands and valleys, is 29.0 mₑ. At the edge's own wavevector, the next band of its spin lies 0.04 eV lower. Among the states within 0.1 eV of the edge, that vertical distance falls to zero.", "The magnetic cell is twice as large as the crystal's primitive cell. That folds the bands, so the next band can be the same one, brought from another wavevector.", "With a gap under 0.1 eV the masses are unsure, since a slight error in the levels could close it, or change a light mass greatly.", "The remaining notes are on the crystal's structure and ground state.", "The crystal lies 7 meV per atom above another structure of this formula, a measured one (COD 1537039) in space group Fddd.", "The magnetic order is undecided, since the lowest states are too close to rank with confidence."]}, "run_times": {"this_property": ["r²SCAN+rVV10 single point with band energies, 6 runs (28 atoms, 128 k-points, spin-polarised): from 66 s (bands at 20 k-points) to 4.8 min (bands at 320 k-points) on 16 vCPUs (AMD EPYC), summing to 19 min.", "BoltzTraP2, band interpolation and Boltzmann transport (28 atoms, 32 bands, 280 irreducible k-points): 9 s on 4 vCPUs (Intel Xeon).", "Together these used 5.0 vCPU-hours."]}}